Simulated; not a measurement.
{"formula": "MgNb2Pd9", "space_group": "P4/mmm", "property": "Bader charges", "method": {"name": "r²SCAN, with Bader's analysis of the density", "program": "our DFT code", "known_error": "In our tests on over 100 crystals, our DFT code's and VASP's mean charges of an element differed by 0.01 e in the median, and by about 0.3 e at most, in perchlorates, where our DFT code's match a calculation with all the electrons."}, "notes": ["Sites are numbered by element in the order of the structure's list, and are given only where an element's atoms differ by 0.05 e or more.", "A Bader charge is not an oxidation state: in a salt it's usually smaller, and in an alloy it also counts how the atoms share the space.", "Our own script averages the atoms' charges, and gives any maximum of the density on a bond between two like atoms of a non-metal or metalloid to those atoms.", "Electrons between the atoms, as in an electride, count as an atom's unless the density has a maximum there."], "values": {"mean_charges_e": {"Mg": 1.6, "Nb": 1.51, "Pd": -0.51}, "charges_of_unlike_sites_e": {"Pd1": -0.64, "Pd2": -0.46, "Pd3": -0.47, "Pd4": -0.53}, "mean_basin_volumes_Å3": {"Mg": 5.5, "Nb": 12.7, "Pd": 16.9}}, "structure": {"cell": {"a": 3.932, "c": 11.834}, "sites": [["Mg", "1a", 0, 0, 0], ["Nb", "2g", 0, 0, 0.3261], ["Pd", "1c", 0.5, 0.5, 0], ["Pd", "2e", 0, 0.5, 0.5], ["Pd", "2h", 0.5, 0.5, 0.3374], ["Pd", "4i", 0, 0.5, 0.172]], "relaxed_in": "r²SCAN", "starting_structure": "a calculated one from the Alexandria database"}, "ground_state": {"method": "r²SCAN", "program": "our DFT code", "energy_above_hull_meV_per_atom": 18, "magnetic_order": "none"}, "run_times": {"this_property": ["Our DFT code, r²SCAN single point with Bader charges (12 atoms, 486 k-points): 28 s on 4 vCPUs (AMD EPYC)."]}}